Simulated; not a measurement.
{"formula": "C13H17NO4", "space_group": "P-1", "property": "electric field gradients and quadrupole couplings", "method": {"name": "r²SCAN+rVV10", "program": "dft", "known_error": "In our tests on 74 crystals, 83 quadrupole couplings of various elements lay typically 10% from the measured ones, and within 25% four times in five, though small ones can be far off."}, "notes": ["The gradients are for atoms at rest. Vzz is the tensor's principal value of largest size. A coupling is the size of eQVzz/h, for the isotope's tabulated quadrupole moment Q (Stone, IAEA, INDC(NDS)-0833, 2021). A site's number counts its element's sites in the structure's order.", "Our tests had no ²H, and no ¹⁴N in a molecule. Where water or a CH₃, NH₃ or NH₄ group turns, a measured coupling is an average, and can be far smaller.", "The remaining notes are on the crystal's structure and ground state.", "In a crystal of molecules, the gap in r²SCAN+rVV10 was typically 35 to 45% narrower than by G₀W₀ in our tests."], "caution": "Some of these results are doubtful; see the notes after them.", "structure": {"cell": {"a": 5.184, "b": 10.4, "c": 12.008, "alpha": 105.75, "beta": 94.15, "gamma": 103.36}, "sites": [["C", "2i", 0.0021, 0.4691, 0.2272], ["C", "2i", 0.0057, 0.3076, 0.8031], ["C", "2i", 0.0094, 0.9867, 0.7144], ["C", "2i", 0.0723, 0.097, 0.8325], ["C", "2i", 0.0955, 0.4078, 0.1123], ["C", "2i", 0.1054, 0.2172, 0.5006], ["C", "2i", 0.1409, 0.8811, 0.5303], ["C", "2i", 0.1982, 0.9832, 0.6375], ["C", "2i", 0.2172, 0.6368, 0.7443], ["C", "2i", 0.2282, 0.5299, 0.3297], ["C", "2i", 0.235, 0.1128, 0.3159], ["C", "2i", 0.2607, 0.0603, 0.9142], ["C", "2i", 0.2929, 0.2141, 0.4236], ["H", "2i", 0.0736, 0.6319, 0.9583], ["H", "2i", 0.1146, 0.9059, 0.13], ["H", "2i", 0.1537, 0.2951, 0.5852], ["H", "2i", 0.1389, 0.7217, 0.7325], ["H", "2i", 0.1557, 0.5843, 0.4073], ["H", "2i", 0.1769, 0.3218, 0.1187], ["H", "2i", 0.2516, 0.484, 0.0912], ["H", "2i", 0.2866, 0.8792, 0.4698], ["H", "2i", 0.286, 0.5885, 0.6634], ["H", "2i", 0.3179, 0.9062, 0.9624], ["H", "2i", 0.292, 0.4442, 0.3487], ["H", "2i", 0.3777, 0.2703, 0.8266], ["H", "2i", 0.3818, 0.1102, 0.2558], ["H", "2i", 0.3989, 0.5997, 0.3112], ["H", "2i", 0.3888, 0.0613, 0.6613], ["H", "2i", 0.3869, 0.6778, 0.8145], ["H", "2i", 0.4861, 0.2893, 0.448], ["O", "2i", 0.1394, 0.4267, 0.7876], ["O", "2i", 0.1768, 0.9321, 0.9161], ["O", "2i", 0.238, 0.7334, 0.2036], ["O", "2i", 0.4702, 0.1414, 0.9699], ["N", "2i", 0.1783, 0.2355, 0.8275]], "relaxed_in": "r²SCAN+rVV10", "starting_structure": "a measured one from the Crystallography Open Database"}, "values": {"sites": {"C1": {"Vzz_1e21_V_per_m2": 5.11, "asymmetry": 0.02}, "C2": {"Vzz_1e21_V_per_m2": 2.22, "asymmetry": 0.98}, "C3": {"Vzz_1e21_V_per_m2": 2.23, "asymmetry": 0.85}, "C4": {"Vzz_1e21_V_per_m2": 2.23, "asymmetry": 0.58}, "C5": {"Vzz_1e21_V_per_m2": 0.76, "asymmetry": 0.25}, "C6": {"Vzz_1e21_V_per_m2": 2.98, "asymmetry": 0.1}, "C7": {"Vzz_1e21_V_per_m2": 3.0, "asymmetry": 0.12}, "C8": {"Vzz_1e21_V_per_m2": 2.82, "asymmetry": 0.1}, "C9": {"Vzz_1e21_V_per_m2": 0.68, "asymmetry": 0.33}, "C10": {"Vzz_1e21_V_per_m2": 0.84, "asymmetry": 0.55}, "C11": {"Vzz_1e21_V_per_m2": 2.7, "asymmetry": 0.25}, "C12": {"Vzz_1e21_V_per_m2": 4.03, "asymmetry": 0.76}, "C13": {"Vzz_1e21_V_per_m2": 2.98, "asymmetry": 0.14}, "H1": {"Vzz_1e21_V_per_m2": 2.75, "asymmetry": 0.03, "isotope": "2H", "quadrupole_coupling_size_MHz": 0.19, "highest_NQR_line_MHz": 0.144}, "H2": {"Vzz_1e21_V_per_m2": 2.62, "asymmetry": 0.05, "isotope": "2H", "quadrupole_coupling_size_MHz": 0.181, "highest_NQR_line_MHz": 0.138}, "H3": {"Vzz_1e21_V_per_m2": 2.86, "asymmetry": 0.06, "isotope": "2H", "quadrupole_coupling_size_MHz": 0.198, "highest_NQR_line_MHz": 0.151}, "H4": {"Vzz_1e21_V_per_m2": 2.77, "asymmetry": 0.04, "isotope": "2H", "quadrupole_coupling_size_MHz": 0.192, "highest_NQR_line_MHz": 0.145}, "H5": {"Vzz_1e21_V_per_m2": 2.8, "asymmetry": 0.04, "isotope": "2H", "quadrupole_coupling_size_MHz": 0.193, "highest_NQR_line_MHz": 0.147}, "H6": {"Vzz_1e21_V_per_m2": 2.81, "asymmetry": 0.03, "isotope": "2H", "quadrupole_coupling_size_MHz": 0.194, "highest_NQR_line_MHz": 0.147}, "H7": {"Vzz_1e21_V_per_m2": 2.81, "asymmetry": 0.02, "isotope": "2H", "quadrupole_coupling_size_MHz": 0.194, "highest_NQR_line_MHz": 0.147}, "H8": {"Vzz_1e21_V_per_m2": 2.88, "asymmetry": 0.06, "isotope": "2H", "quadrupole_coupling_size_MHz": 0.199, "highest_NQR_line_MHz": 0.152}, "H9": {"Vzz_1e21_V_per_m2": 2.83, "asymmetry": 0.04, "isotope": "2H", "quadrupole_coupling_size_MHz": 0.195, "highest_NQR_line_MHz": 0.148}, "H10": {"Vzz_1e21_V_per_m2": 2.23, "asymmetry": 0.15, "isotope": "2H", "quadrupole_coupling_size_MHz": 0.154, "highest_NQR_line_MHz": 0.122}, "H11": {"Vzz_1e21_V_per_m2": 2.8, "asymmetry": 0.04, "isotope": "2H", "quadrupole_coupling_size_MHz": 0.193, "highest_NQR_line_MHz": 0.147}, "H12": {"Vzz_1e21_V_per_m2": 3.34, "asymmetry": 0.2, "isotope": "2H", "quadrupole_coupling_size_MHz": 0.231, "highest_NQR_line_MHz": 0.185}, "H13": {"Vzz_1e21_V_per_m2": 2.88, "asymmetry": 0.07, "isotope": "2H", "quadrupole_coupling_size_MHz": 0.199, "highest_NQR_line_MHz": 0.153}, "H14": {"Vzz_1e21_V_per_m2": 2.86, "asymmetry": 0.04, "isotope": "2H", "quadrupole_coupling_size_MHz": 0.197, "highest_NQR_line_MHz": 0.15}, "H15": {"Vzz_1e21_V_per_m2": 2.79, "asymmetry": 0.07, "isotope": "2H", "quadrupole_coupling_size_MHz": 0.192, "highest_NQR_line_MHz": 0.148}, "H16": {"Vzz_1e21_V_per_m2": 2.79, "asymmetry": 0.03, "isotope": "2H", "quadrupole_coupling_size_MHz": 0.193, "highest_NQR_line_MHz": 0.146}, "H17": {"Vzz_1e21_V_per_m2": 2.92, "asymmetry": 0.05, "isotope": "2H", "quadrupole_coupling_size_MHz": 0.201, "highest_NQR_line_MHz": 0.154}, "O1": {"Vzz_1e21_V_per_m2": 16.3, "asymmetry": 0.49, "isotope": "17O", "quadrupole_coupling_size_MHz": 10.1, "highest_NQR_line_MHz": 2.91}, "O2": {"Vzz_1e21_V_per_m2": 12.6, "asymmetry": 0.26, "isotope": "17O", "quadrupole_coupling_size_MHz": 7.77, "highest_NQR_line_MHz": 2.3}, "O3": {"Vzz_1e21_V_per_m2": -13.2, "asymmetry": 0.57, "isotope": "17O", "quadrupole_coupling_size_MHz": 8.19, "highest_NQR_line_MHz": 2.33}, "O4": {"Vzz_1e21_V_per_m2": -13.3, "asymmetry": 0.27, "isotope": "17O", "quadrupole_coupling_size_MHz": 8.21, "highest_NQR_line_MHz": 2.43}, "N": {"Vzz_1e21_V_per_m2": -9.81, "asymmetry": 0.26, "Vzz_axis": "at 86° to the line to its nearest atom, an H", "isotope": "14N", "quadrupole_coupling_size_MHz": 4.85, "highest_NQR_line_MHz": 3.96}}}, "ground_state": {"method": "r²SCAN+rVV10", "program": "dft", "energy_above_hull_meV_per_atom": 137, "magnetic_order": "none"}, "notes_on_the_results": {"notes": ["By Löwdin's projections, N's p orbital along the axis of Vzz holds 1.67 electrons, and the two across it 1.22 each on average. These counts move charge from anions to cations, so they compare only between sites with like neighbours, and to about 0.03 electron. In our tests such counts followed large changes of a gradient, but not always those of about 10%.", "Where the asymmetry is near 1, Vzz's sign and axis say little.", "The remaining notes are on the crystal's structure and ground state.", "Its volume ends 8% smaller than in the measured structure from which it began. The calculation leaves out thermal and zero-point expansion."]}, "run_times": {"this_property": ["r²SCAN+rVV10 single point with electric field gradients (70 atoms, 84 k-points): 35 s on 16 vCPUs (Intel Xeon).", "r²SCAN+rVV10 single point (70 atoms, 84 k-points): 64 s on 16 vCPUs (Intel Xeon).", "Together these used 26 vCPU-minutes."]}}